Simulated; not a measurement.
{"formula": "BaAgBi", "space_group": "P-6m2", "property": "orbital make-up of the electronic states", "method": {"name": "r²SCAN+rVV10, with Löwdin's projections of the states", "program": "our DFT code", "known_error": "In our tests on 61 crystals, our DFT code and VASP agreed within 0.05 eV on a centre and 1 point on a share nine times in ten, but another choice of orbitals often changes a share by 10 to 60% of itself, and typically moves a centre by 0.1 eV, or by 0.3 for an early metal's d and 0.7 for a metal's p."}, "notes": ["Our DFT code projects the states on free atoms' orbitals, made orthogonal by Löwdin's method, and our own script averages over energy, so counts and shares are approximate.", "A shell's centre is the mean energy of the middle 80% of its filled states, over all its element's atoms, and its marks are the means around their 10% and 90% points. Its count includes its share of the bonds, so a formally empty shell has one too.", "Energies are from the Fermi level, and states are counted down to −12 eV, or −17 for Ba 5p, Bi 6s and Bi 6p. A shell may have gaps between its marks, so its centre is a mean and needn't be a level. Weight in a distant band can pull a mark far out, and the centre too.", "Densities of states are of both spins, and are converged to about 5%, except beside narrow peaks and in dips. Those at the Fermi level are averaged over about 0.1 eV, so beside a steep edge they take in its tail.", "The rest of the states lies in shells that aren't named, such as most elements' outer s, or in no orbital, as between the atoms. Most metals' empty p shells aren't projected on, so their neighbours' counts and shares take in part of that weight.", "The empty d shell of Ba is projected on for the shares, and not for the counts.", "The d shell of Ba is wide enough to take in part of the neighbours' states, so its weight at the Fermi level can be too high.", "These states are calculated without spin–orbit coupling, which would split Ba 5p and Bi 6p."], "structure": {"cell": {"a": 4.903, "c": 4.776}, "sites": [["Ba", "1a", 0, 0, 0], ["Ag", "1d", "1/3", "2/3", 0.5], ["Bi", "1f", "2/3", "1/3", 0.5]], "relaxed_in": "r²SCAN+rVV10", "starting_structure": "a calculated one from the Alexandria database"}, "values": {"filled_shells": {"Ba 5p": {"electrons_per_atom": 6.0, "centre_eV": -14.25, "lower_mark_eV": -14.4, "upper_mark_eV": -14.0}, "Ag 4d": {"electrons_per_atom": 9.9, "centre_eV": -5.14, "lower_mark_eV": -5.5, "upper_mark_eV": -4.6}, "Bi 6s": {"electrons_per_atom": 1.8, "centre_eV": -10.92, "lower_mark_eV": -11.3, "upper_mark_eV": -8.4}, "Bi 6p": {"electrons_per_atom": 4.6, "centre_eV": -2.17, "lower_mark_eV": -4.9, "upper_mark_eV": -0.9}}, "states_at_the_fermi_level_per_eV_per_atom": 0.025, "mean_states_per_eV_per_atom_in_ranges_from_the_fermi_level": {"−1.5 to 0 eV": 0.42, "−0.3 to 0 eV": 0.035, "0 to 0.3 eV": null, "0 to 1.5 eV": 0.45}, "shares_at_the_fermi_level_percent": {"Bi 6p": 56, "Ba 5d": 13, "Ag 4d": 9, "Bi 6s": 5, "the rest": 17}, "states_at_the_fermi_level_per_eV_per_atom_of_its_element": {"Ba 5d": 0.01, "Ag 4d": 0.007, "Bi 6s": 0.004, "Bi 6p": 0.042}}, "ground_state": {"method": "r²SCAN+rVV10", "program": "our DFT code", "energy_above_hull_meV_per_atom": 39, "magnetic_order": "none"}, "notes_on_the_results": {"notes": ["No value is given for the mean density of states from 0 to 0.3 eV, since the k-mesh may be too coarse for it.", "Within 1.5 eV of the Fermi level the density of states, per eV and atom and averaged over about 0.1 eV, is highest (0.86) at −0.95 eV. It stays above half of that from −2.33 to −0.73 eV, which reaches beyond those 1.5 eV. Within 1.5 eV of the Fermi level it is lowest (0.020) at +0.05 eV.", "The remaining notes are on the crystal's structure and ground state.", "The crystal lies 39 meV per atom above another structure of this formula, a measured one (COD 2200912) in space group P6_3/mmc."]}, "run_times": {"this_property": ["Our DFT code, r²SCAN+rVV10 single point with density of states, 2 runs (3 atoms, 648 k-points, 3,584-point k-mesh for the density of states): 50 s each on 4 vCPUs (Intel Xeon).", "Of these, the runs added for the analysis of the shells (methods run: r²SCAN+rVV10) used 3.3 vCPU-minutes.", "Of these, the runs added for the analysis of the Fermi level (methods run: r²SCAN+rVV10) used 3.3 vCPU-minutes.", "A calculation may also rest on runs that weren't added for it."]}}